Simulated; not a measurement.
{"series": "Al(CH3)Cl2*, on the clean faces of conductors", "what_changes": "the face", "about": "These values are gathered from the members' own records, and the series may have further members that aren't given here. A pair of members is compared in the methods that have both. The methods disagree on it if two put it in opposite orders, each by more than any stated margin, and it's otherwise too close to tell if one is within that margin. Signs are counted likewise. A percentage is null where the mean size is within the margin. Agreement between methods doesn't show that they're right.", "quantities": [{"quantity": "the energy of Al(CH3)Cl2(g) → Al(CH3)Cl2*, in eV", "methods_and_checks": ["Plane-wave PAW DFT. rev-vdW-DF2 made the structures and vibrations, from starts that learned potentials proposed, and r²SCAN+rVV10, optB88-vdW and RPBE are single points on those structures. optB88-vdW is close kin to rev-vdW-DF2, so their agreement shows little, and RPBE has no dispersion, so it binds large fragments too weakly. A star marks what is adsorbed. Each fragment is alone in its cell on a clean face, where a film that grows is crowded and rough. Energies are electronic, with no zero-point energy unless they say so. Against 9 binding energies of H, O and small molecules on Ru, Rh and Ir, derived from measurements, the mean absolute error was 0.33 eV (29% of the mean size) in rev-vdW-DF2, 0.49 (43%) in r²SCAN+rVV10, 0.33 (29%) in optB88-vdW and 0.29 (25%) in RPBE. In rev-vdW-DF2, all of them were too strong. RPBE's error is mostly that of NH₃ and two alkanes, which it binds too weakly or not at all. In rev-vdW-DF2, 7 differences between them of over 0.2 eV (0.61 on average) were 25% off, and 100% had the right sign. So rev-vdW-DF2 missed our pass mark (0.2 eV and 25%, with differences under 50% off and 85% right in sign). Trends between faces are barely tested. No measured case had a halogen, a precursor or a large ligand, or was on Mo or a compound. In all 26 whole reactions that were checked against tabulated enthalpies (of metal halides, carbonyls and RuO₄), all four methods put the way from the gaseous precursor to the film too far uphill, by a mean 1.6 to 1.9 eV a molecule (47% to 57% of the mean size). Their spread doesn't show this error, and how it's shared among the steps is unknown."], "members": [{"member": "Al₃Sc(111)", "rev-vdW-DF2": -1.7, "r²SCAN+rVV10": -1.76, "optB88-vdW": -1.73, "RPBE": -0.78}, {"member": "Al₃Ta(110)", "rev-vdW-DF2": -2.01, "r²SCAN+rVV10": -2.15, "optB88-vdW": -2.0, "RPBE": -1.15}, {"member": "Al₃Ti(110)", "rev-vdW-DF2": -1.77, "r²SCAN+rVV10": -1.87, "optB88-vdW": -1.76, "RPBE": -0.94}, {"member": "Co(0001)", "note": "In DFT 6 of its 7 starts didn't stay whole, and the lowest of those became Al(CH3)* + 2 Cl*, so this minimum may be a high and short-lived one, whose energy is no guide to how strongly the face binds it.", "rev-vdW-DF2": -1.84, "r²SCAN+rVV10": -2.03, "optB88-vdW": -1.79, "RPBE": -0.52}, {"member": "CoAl(110)", "note": "In DFT 3 of its 7 starts didn't stay whole, and the lowest of those became Al(CH3)Cl* + Cl*, so this minimum may be a high and short-lived one, whose energy is no guide to how strongly the face binds it.", "rev-vdW-DF2": -1.76, "r²SCAN+rVV10": -1.9, "optB88-vdW": -1.77, "RPBE": -0.77}, {"member": "Cu(111)", "rev-vdW-DF2": -1.21, "r²SCAN+rVV10": -1.59, "optB88-vdW": -1.25, "RPBE": -0.15}, {"member": "D0₂₃-ZrAl₃(110)", "rev-vdW-DF2": -1.93, "r²SCAN+rVV10": -2.04, "optB88-vdW": -1.92, "RPBE": -1.11}, {"member": "IrAl(110)", "rev-vdW-DF2": -1.94, "r²SCAN+rVV10": -2.15, "optB88-vdW": -1.94, "RPBE": -0.93}, {"member": "Mo(111)", "rev-vdW-DF2": -3.54, "r²SCAN+rVV10": -4.02, "optB88-vdW": -3.43, "RPBE": -2.43}, {"member": "Mo(321)", "note": "In DFT 3 of its 5 starts didn't stay whole, and the lowest of those became Al(CH3)* + 2 Cl*, so this minimum may be a high and short-lived one, whose energy is no guide to how strongly the face binds it.", "rev-vdW-DF2": -3.12, "r²SCAN+rVV10": -3.49, "optB88-vdW": -3.03, "RPBE": -1.82}, {"member": "Ni(111)", "note": "In DFT 3 of its 6 starts didn't stay whole, and the lowest of those became Al(CH3)Cl* + Cl*, so this minimum may be a high and short-lived one, whose energy is no guide to how strongly the face binds it.", "rev-vdW-DF2": -1.8, "r²SCAN+rVV10": -2.18, "optB88-vdW": -1.77, "RPBE": -0.52}, {"member": "NiAl(100)", "rev-vdW-DF2": -2.57, "r²SCAN+rVV10": -2.75, "optB88-vdW": -2.64, "RPBE": -1.71}, {"member": "NiAl(110)", "rev-vdW-DF2": -1.54, "r²SCAN+rVV10": -1.68, "optB88-vdW": -1.58, "RPBE": -0.63}, {"member": "Ni₂Al₃(10-11)", "rev-vdW-DF2": -2.36, "r²SCAN+rVV10": -2.47, "optB88-vdW": -2.45, "RPBE": -1.61}, {"member": "Rh(100)", "note": "In DFT 2 of its 5 starts didn't stay whole, and the lowest of those became Al(CH3)* + 2 Cl*, so this minimum may be a high and short-lived one, whose energy is no guide to how strongly the face binds it.", "rev-vdW-DF2": -2.34, "r²SCAN+rVV10": -2.74, "optB88-vdW": -2.33, "RPBE": -1.09}, {"member": "Rh(111)", "rev-vdW-DF2": -2.06, "r²SCAN+rVV10": -2.44, "optB88-vdW": -2.06, "RPBE": -0.84}, {"member": "Rh(211)", "note": "In DFT 3 of its 5 starts didn't stay whole, and the lowest of those became AlCl2* + CH3*, so this minimum may be a high and short-lived one, whose energy is no guide to how strongly the face binds it.", "rev-vdW-DF2": -2.78, "r²SCAN+rVV10": -3.3, "optB88-vdW": -2.68, "RPBE": -1.35}, {"member": "RhAl(110)", "note": "In DFT 1 of its 5 starts didn't stay whole, and the lowest of those became Al(CH3)Cl* + Cl*, so this minimum may be a high and short-lived one, whose energy is no guide to how strongly the face binds it.", "rev-vdW-DF2": -1.82, "r²SCAN+rVV10": -2.07, "optB88-vdW": -1.8, "RPBE": -0.76}, {"member": "Ru(0001)", "note": "It is 0.22 eV higher in rev-vdW-DF2 in the lowest pose found with no bond past the usual limit. In DFT 3 of its 6 starts didn't stay whole, and the lowest of those became Al(CH3)* + 2 Cl*, so this minimum may be a high and short-lived one, whose energy is no guide to how strongly the face binds it.", "rev-vdW-DF2": -2.48, "r²SCAN+rVV10": -2.81, "optB88-vdW": -2.31, "RPBE": -1.01}, {"member": "RuAl(100)", "rev-vdW-DF2": -2.19, "r²SCAN+rVV10": -2.31, "optB88-vdW": -2.25, "RPBE": -1.35}, {"member": "RuAl(110)", "rev-vdW-DF2": -2.13, "r²SCAN+rVV10": -2.42, "optB88-vdW": -2.11, "RPBE": -1.07}, {"member": "W(110)", "note": "In DFT 3 of its 6 starts didn't stay whole, and the lowest of those became Al(CH3)Cl* + Cl*, so this minimum may be a high and short-lived one, whose energy is no guide to how strongly the face binds it.", "rev-vdW-DF2": -2.38, "r²SCAN+rVV10": -2.67, "optB88-vdW": -2.36, "RPBE": -1.34}, {"member": "γ-TiAl(110)", "rev-vdW-DF2": -1.73, "r²SCAN+rVV10": -1.86, "optB88-vdW": -1.73, "RPBE": -0.96}, {"member": "η₂-CuAl(001)", "rev-vdW-DF2": -2.06, "r²SCAN+rVV10": -2.23, "optB88-vdW": -2.12, "RPBE": -1.25}, {"member": "θ-CuAl₂(001)", "rev-vdW-DF2": -1.64, "r²SCAN+rVV10": -1.63, "optB88-vdW": -1.73, "RPBE": -0.94}, {"member": "θ-CuAl₂(101)", "rev-vdW-DF2": -1.41, "r²SCAN+rVV10": -1.63, "optB88-vdW": -1.44, "RPBE": -0.57}], "agreement": {"margin": 0.05, "all methods but RPBE": {"on_each_member's_sign": {"agree": 26, "disagree": 0}, "on_each_pair's_order": {"agree": 272, "disagree": 8, "too_close_to_tell": 45}}, "all methods": {"on_each_member's_sign": {"agree": 26, "disagree": 0}, "on_each_pair's_order": {"agree": 236, "disagree": 48, "too_close_to_tell": 41}}, "r²SCAN+rVV10 against rev-vdW-DF2": {"on_each_member's_sign": {"agree": 26, "disagree": 0}, "on_each_pair's_order": {"agree": 289, "disagree": 4, "too_close_to_tell": 32}, "mean_difference": -0.234, "mean_absolute_difference_as_percent_of_the_mean_size": 11.3, "mean_absolute_difference_in_changes_between_members_as_percent_of_their_mean_size": 27.5}, "optB88-vdW against rev-vdW-DF2": {"on_each_member's_sign": {"agree": 26, "disagree": 0}, "on_each_pair's_order": {"agree": 290, "disagree": 1, "too_close_to_tell": 34}, "mean_difference": 0.005, "mean_absolute_difference_as_percent_of_the_mean_size": 2.2, "mean_absolute_difference_in_changes_between_members_as_percent_of_their_mean_size": 12.1}, "RPBE against rev-vdW-DF2": {"on_each_member's_sign": {"agree": 26, "disagree": 0}, "on_each_pair's_order": {"agree": 256, "disagree": 34, "too_close_to_tell": 35}, "mean_difference": 1.02, "mean_absolute_difference_as_percent_of_the_mean_size": 49.0, "mean_absolute_difference_in_changes_between_members_as_percent_of_their_mean_size": 44.2}}}]}